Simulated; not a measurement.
{"formula": "LiVF4", "space_group": "P2_1/c", "property": "refractive index and optical absorption", "method": {"name": "r²SCAN+U by independent particles, moved to HSE06's gap, without excitons, local fields, phonons or spin–orbit coupling", "program": "dft", "known_error": "We have no test on magnets, and in our tests on 54 other crystals with direct gaps over 1.2 eV, it missed the refractive index measured below the gap by 3% on average."}, "notes": ["In a magnet one shift for all transitions is crude, and those within an ion's own shell, which colour many such crystals, are missing.", "The onsets share the error of HSE06's gap. In our tests on 44 magnetic insulators of 3d metals, HSE06 missed the measured gap, mostly an edge of absorption, by 0.7 eV on average, and was usually too wide.", "The remaining notes are on the crystal's structure and ground state.", "In our tests on five chlorides and bromides, the gap in r²SCAN with a U was up to 1.5 eV too narrow. We have tested no fluoride, whose gap may be several eV too narrow.", "r²SCAN+U can choose the wrong magnetic order, or give one to a crystal that really has none."], "caution": "Some of these results are doubtful; see the notes after them.", "structure": {"cell": {"a": 5.476, "b": 4.656, "c": 5.581, "beta": 113.73}, "sites": [["Li", "2a", 0, 0, 0], ["V", "2d", 0.5, 0, 0.5], ["F", "4e", 0.1666, 0.1868, 0.3619], ["F", "4e", 0.3574, 0.7041, 0.6526]], "relaxed_in": "r²SCAN+U (U = 1 eV on V)", "starting_structure": "a calculated one from the Materials Project"}, "values": {"refractive_index_at_long_wavelengths": 1.54, "electronic_permittivity": 2.36, "refractive_index_at_589_nm": 1.55, "refractive_index_at_589_nm_by_polarisation": {"along c": 1.53, "along b": 1.55, "perpendicular to the bc plane": 1.58}, "birefringence_at_long_wavelengths": 0.053, "birefringence_at_589_nm": 0.049, "abbe_number": 39, "onset_of_direct_absorption_at_1_per_μm_eV": 3.65, "onset_above_band_gap_eV": 0.06, "onset_of_direct_absorption_at_10_per_μm_eV": 6.84, "direct_absorption_at_589_nm_per_μm": 0, "efficiency_of_an_ideal_solar_cell_0.5_μm_thick_by_direct_absorption_percent": 0.8}, "ground_state": {"method": "r²SCAN+U", "program": "dft", "energy_above_hull_meV_per_atom": 0, "magnetic_order": "ferromagnetic", "kind_of_order_is_decided_in_this_method": false}, "notes_on_the_results": {"notes": ["Every transition is moved up by 1.78 eV, which makes the least direct gap 3.58 eV, as in HSE06. That is also its band gap.", "The transition across r²SCAN+U's least direct gap, at Γ, is forbidden or nearly so: its Kane energy 2|p|²/m is under 0.01 eV. No transition at that point up to 3.0 eV higher has a mean Kane energy of 1 eV.", "Some polarisation reaches 1 per μm at 3.62 eV, but from 4.42 to 5.19 eV none does, and only at 6.79 eV do they all. The first polarisation lies along c and the last nearly perpendicular to the bc plane, 82° apart. In between, the strongest absorption falls back to 0.00 per μm, at 4.72 eV.", "Up to 11 eV, the mean ε₂, smoothed by 0.1 eV, has 5 peaks, of which the lowest in energy and the most prominent are 0.41 at 3.9 eV, 0.33 at 5.7 eV, 1.2 at 7.0 eV and 1.0 at 8.3 eV.", "A weaker band lies below the main absorption, and the onset at 1 per μm may be either's.", "The remaining notes are on the crystal's structure and ground state.", "The magnetic order is undecided, since the lowest states are too close to rank with confidence."]}, "run_times": {"this_property": ["HSE06 single point with band energies (12 atoms, 75 k-points, bands at 8 k-points, spin-polarised): 37 s on 16 vCPUs (Intel Xeon 6975P-C).", "r²SCAN+U single point with independent-particle optics (12 atoms, 288 k-points, 88 bands, k·p interpolation between the k-points, spin-polarised): 64 s on 16 vCPUs (Intel Xeon).", "r²SCAN+U single point with independent-particle optics (12 atoms, 288 k-points, 1 k-point for the optics, 27 empty bands, spin-polarised): 49 s on 16 vCPUs (Intel Xeon).", "Together these used 40 vCPU-minutes."]}}